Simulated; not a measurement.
{"subject": "A step of wet etching: the Si–Si bond of Si(SiH₃)F₂–SiH₃, attacked in water by HF, with 3 further water molecules", "context": "The cluster is a free molecule that stands for one site of silicon, with no lattice to hold it. The etchant is met in dilute HF. Clusters and etchants are crossed systematically, so this needn't be a workable etch, and one step's rate isn't a film's etch rate.", "cluster_smiles": "F[Si:1](F)([SiH3])[SiH3:2]", "etchant_smiles": "[FH:3]", "numbered_atoms": "1 is the centre, 2 leaves it, and 3 or an atom like it attacks. Protons on N, O, S and halogens are free to move, so the names are of the starting forms.", "total_charge": 0, "method": {"search": "A learned potential (OrbMol-v2), with a correction for the solvent that we fitted to DFT, searched at random for the complexes, intermediates and saddles, with protons passing directly or by way of the other molecules. It kept only paths on which the named etchant breaks the named bond, though a water may bind the centre too, and which leave the cluster's other bonds whole. So an attack by another of the molecules, on another bond or on a capping group may be faster. Most of that search ran on a quicker network that we taught to copy the potential, which then refined the lowest. All structures are closed shells, so no path by way of radicals, or of the solid's own electrons and holes, was searched.", "structures_and_vibrations": "B3LYP-D4 in PySCF, in a C-PCM continuum of water with SMD's radii (but at least 2 Å for metals), then converged the lowest candidates, followed each saddle downhill to both its ends by relaxations in short steps, and gave the vibrations, by differences of its forces. Its basis is def2-SVP on H to F, and def2-TZVP on heavier atoms without the main groups' f functions, with diffuse functions on N, chalcogens and halogens. Every structure, vibration and energy here is from DFT or beyond. ", "energies": "Final energies are single points by PySCF, in the def2-TZVPD basis with density fitting, in SMD's continuum of water at 25 °C, with SMD18's radii for Br and I and at least 2 Å for each metal. Elements past Kr have def2's scalar-relativistic core potentials, and there is no other relativity, no spin–orbit coupling and no counterpoise correction. The second continuum is C-PCM, with 1.2 times the van der Waals radii (1.32 Å for H, and at least 2.4 Å for metals) and no surface tensions. The values in a vacuum are on the same structures. There most ions with two or more negative charges don't bind their last electrons, which only the basis holds in. CCSD(T) is a composite estimate of its basis limit in a vacuum, with ωB97M-V's solvation energy added: Hartree–Fock in quadruple zeta, MP2's correlation extrapolated from triple and quadruple zeta (both by PySCF), and Psi4's DLPNO-CCSD(T) less its local MP2 in triple zeta, with its normal cut-offs, but for a tight one on pairs and looser ones on triples. The bases are jun-cc-pV(n+d)Z for H, B to F and Al to Cl, cc-pwCVnZ for the d block, and aug-cc-pwCVnZ less its highest diffuse shell for the heavier p block, with core potentials from Cu on. The d block's outer cores and the heavier p block's d shells are correlated, and other cores are frozen. On 14 small reactions of ours, the local approximation was 0.014 eV (0.6% of their mean size) from canonical CCSD(T) on average, and at most 0.04 eV (3%), and bound every complex a little too weakly.", "charges_and_bond_orders": "Charges, Wiberg's bond orders (both in intrinsic atomic orbitals) and frontier levels are ωB97M-V's in SMD. Atoms are numbered by their lines in that point's own structure, and angles are in degrees.", "free_energies": "A free energy adds to each method's energy the zero-point and thermal terms of a rigid rotor and harmonic oscillator, with Grimme's free-rotor entropy for soft modes, at 1 mol/L. Each state is the lowest arrangement that was found for it, with no symmetry number or entropy of conformers, so values are for one bond. Changes of conformer and of hydrogen bonds, the moves of protons away from an intermediate's centre or within the reactants' and products' complexes, and a metal's uptake of water are all taken to be fast.", "barriers_and_rates": "The barrier is the largest rise in free energy along the path, from the separate reactants, their complex, or any intermediate that is reached before that rise's top. B3LYP-D4, with estimated thermal terms, judges which minima off the path are so reached. But where such a minimum seemed deep enough to raise the barrier, and its way in lay within about 30 kJ/mol of that top, ωB97M-V at 25 °C settles it for all methods. Every method's barrier is along the path that is lowest by ωB97M-V, which needn't be its own lowest. Rates are Eyring's, with no tunnelling or recrossing. The continuum is that of pure water at 25 °C at every temperature, which is a rough stand-in for a hot or concentrated bath, and its own entropy is counted in the energy. Bringing molecules together costs a gas's entropy here, so a barrier from the separate reactants probably grows too fast with temperature, by roughly 15 kJ/mol in 100 K, and these rates give no reliable activation energy."}, "known_errors": "These calculations missed their check against measurements, in every method. On 31 measured rates of molecules in water, ωB97M-V's barriers are 13 kJ/mol (17%) off on average, which is over a hundredfold in rate. It orders 49 of 53 clearly different pairs of molecules' rates rightly, but its differences are about as far off as the measured ones are large. Against 19 etch rates of Si, Ge and their compounds, each taken as one site's barrier, it's 27 kJ/mol (30%) off, and orders only 16 of 21 clear pairs rightly, so it doesn't predict selectivities. Its 22 activation energies are 30 kJ/mol (51%) too low on average. No molecule tested an oxidation, fluoride's attack on Si, or any bond of Si or Ge but Si–O, and nothing tested HfO₂, ZrO₂, a low-k film or any III–V compound but AlN. For Si–Si and Si–H bonds, ωB97M-V's barriers are 4 kJ/mol (5%) off on average against five etch rates of silicon, in baths with no oxidant. In our own tests, three new searches in place of the one, with an earlier and less thorough way of following them up, moved 102 barriers by 4 kJ/mol (6%) on average, 13 of them by over 10, and by at most 26. Converging and vibrating the structures again in a triple-zeta basis on every atom moved 21 smaller cases' barriers by 1.2 kJ/mol (1.4%) on average, and by at most 4. The forces leave out the grid's response. Adding it, on a finer grid, moved 34 structures' free energies by 0.3 kJ/mol on average (0.4% of a typical barrier), and by at most 3.", "separate_reactants": {"about": "The zero of every level is the cluster alone at 1 mol/L, and the etchant together with its waters at 1 mol/L, each in the continuum.", "cluster": {"centre": "Si2", "centre's_charge": 1.17, "centre's_neighbours": [{"atoms": "Si2–Si5", "group": "SiH₃, which leaves", "length_ang": 2.356, "bond_order": 0.94, "charge": 0.35}, {"atoms": "Si2–F1", "group": "F", "length_ang": 1.63, "bond_order": 0.62, "charge": -0.58, "hydrogen_bonds_accepted": 0, "angle_from_the_leaving_atom": 108}, {"atoms": "Si2–F3", "group": "F", "length_ang": 1.63, "bond_order": 0.62, "charge": -0.58, "hydrogen_bonds_accepted": 0, "angle_from_the_leaving_atom": 108}, {"atoms": "Si2–Si4", "group": "SiH₃", "length_ang": 2.356, "bond_order": 0.94, "charge": 0.35, "angle_from_the_leaving_atom": 120}], "highest_filled_eV": -9.652, "lowest_empty_eV": 0.825}, "etchant_with_its_waters": {"molecules": "HF + 3 H₂O", "highest_filled_eV": -11.694}}, "mechanism": "associative: the centre takes a new group, and the bond breaks afterwards", "lowest_path_found": [{"point": "the reactants' complex", "molecules": "Si₃H₆F₂ + HF + 3 H₂O", "free_energy_at_25_C_kJ_per_mol": {"ωB97M-V": 20.6, "PBE0-D3(BJ)": 29.6, "r²SCAN-D4": 24.3, "LC-ωPBE-D3(BJ)": 23.8, "CCSD(T)": 28.0, "ωB97M-V in C-PCM": 23.9}, "energy_without_thermal_terms_by_ωB97M-V_kJ_per_mol": -32.4, "centre": "Si2", "centre's_charge": 1.15, "centre's_neighbours": [{"atoms": "Si2–Si5", "group": "SiH₃, which leaves", "length_ang": 2.352, "bond_order": 0.94, "charge": 0.36}, {"atoms": "Si2–F1", "group": "F", "length_ang": 1.64, "bond_order": 0.6, "charge": -0.6, "hydrogen_bonds_accepted": 0, "angle_from_the_leaving_atom": 106}, {"atoms": "Si2–F3", "group": "F", "length_ang": 1.641, "bond_order": 0.6, "charge": -0.6, "hydrogen_bonds_accepted": 0, "angle_from_the_leaving_atom": 107}, {"atoms": "Si2–Si4", "group": "SiH₃", "length_ang": 2.352, "bond_order": 0.94, "charge": 0.36, "angle_from_the_leaving_atom": 126}]}, {"point": "saddle 1", "what": "Between the two ends of its descents, Si2–F6 forms and H16 moves from F6 to O8.", "unstable_mode_per_cm": "95i", "that_mode_mostly_changes": ["Si2–F6", "F6–H16", "O8–H16"], "free_energy_at_25_C_kJ_per_mol": {"ωB97M-V": 22.6, "PBE0-D3(BJ)": 27.0, "r²SCAN-D4": 21.7, "LC-ωPBE-D3(BJ)": 24.7, "CCSD(T)": 31.5, "ωB97M-V in C-PCM": 29.8}, "energy_without_thermal_terms_by_ωB97M-V_kJ_per_mol": -25.1, "centre": "Si2", "centre's_charge": 1.15, "centre's_neighbours": [{"atoms": "Si2–Si5", "group": "SiH₃, which leaves", "length_ang": 2.347, "bond_order": 0.94, "charge": 0.37}, {"atoms": "Si2–F1", "group": "F", "length_ang": 1.65, "bond_order": 0.58, "charge": -0.61, "hydrogen_bonds_accepted": 0, "angle_from_the_leaving_atom": 105}, {"atoms": "Si2–F3", "group": "F", "length_ang": 1.643, "bond_order": 0.6, "charge": -0.57, "hydrogen_bonds_accepted": 1, "angle_from_the_leaving_atom": 111}, {"atoms": "Si2–Si4", "group": "SiH₃", "length_ang": 2.349, "bond_order": 0.94, "charge": 0.36, "angle_from_the_leaving_atom": 123}, {"atoms": "Si2–F6", "group": "F", "length_ang": 2.498, "bond_order": 0.11, "charge": -0.61, "hydrogen_bonds_accepted": 1, "angle_from_the_leaving_atom": 74}], "other_changing_bonds": [{"atoms": "F6–H16", "length_ang": 1.16, "bond_order": 0.39}, {"atoms": "O8–H16", "length_ang": 1.187, "bond_order": 0.44}]}, {"point": "intermediate 1", "what": "an adduct", "molecules": "Si₃H₆F₃⁻ + H₃O⁺ + 2 H₂O", "free_energy_at_25_C_kJ_per_mol": {"ωB97M-V": 15.9, "PBE0-D3(BJ)": 21.3, "r²SCAN-D4": 15.8, "LC-ωPBE-D3(BJ)": 19.0, "CCSD(T)": 27.9, "ωB97M-V in C-PCM": 30.3}, "energy_without_thermal_terms_by_ωB97M-V_kJ_per_mol": -42.4, "centre": "Si2", "centre's_charge": 1.2, "centre's_neighbours": [{"atoms": "Si2–Si5", "group": "SiH₃, which leaves", "length_ang": 2.351, "bond_order": 0.93, "charge": 0.33}, {"atoms": "Si2–F1", "group": "F", "length_ang": 1.718, "bond_order": 0.48, "charge": -0.65, "hydrogen_bonds_accepted": 0, "angle_from_the_leaving_atom": 95}, {"atoms": "Si2–F3", "group": "F", "length_ang": 1.67, "bond_order": 0.57, "charge": -0.58, "hydrogen_bonds_accepted": 1, "angle_from_the_leaving_atom": 116}, {"atoms": "Si2–Si4", "group": "SiH₃", "length_ang": 2.353, "bond_order": 0.92, "charge": 0.32, "angle_from_the_leaving_atom": 127}, {"atoms": "Si2–F6", "group": "F", "length_ang": 1.858, "bond_order": 0.36, "charge": -0.62, "hydrogen_bonds_accepted": 1, "angle_from_the_leaving_atom": 85}]}, {"point": "saddle 2", "what": "Between the two ends of its descents, Si2–Si5 breaks, H19 moves from O8 to O9 and H21 moves from O9 to Si5.", "unstable_mode_per_cm": "382i", "that_mode_mostly_changes": ["O9–H19", "O8–H19"], "free_energy_at_25_C_kJ_per_mol": {"ωB97M-V": 69.7, "PBE0-D3(BJ)": 78.1, "r²SCAN-D4": 65.5, "LC-ωPBE-D3(BJ)": 87.9, "CCSD(T)": 84.6, "ωB97M-V in C-PCM": 81.4}, "energy_without_thermal_terms_by_ωB97M-V_kJ_per_mol": 26.2, "centre": "Si2", "centre's_charge": 1.64, "centre's_neighbours": [{"atoms": "Si2–Si5", "group": "SiH₃, which leaves", "length_ang": 3.597, "bond_order": 0.07, "charge": -0.24}, {"atoms": "Si2–F1", "group": "F", "length_ang": 1.615, "bond_order": 0.63, "charge": -0.58, "hydrogen_bonds_accepted": 0, "angle_from_the_leaving_atom": 168}, {"atoms": "Si2–F3", "group": "F", "length_ang": 1.61, "bond_order": 0.63, "charge": -0.57, "hydrogen_bonds_accepted": 0, "angle_from_the_leaving_atom": 67}, {"atoms": "Si2–Si4", "group": "SiH₃", "length_ang": 2.327, "bond_order": 0.94, "charge": 0.34, "angle_from_the_leaving_atom": 75}, {"atoms": "Si2–F6", "group": "F", "length_ang": 1.604, "bond_order": 0.64, "charge": -0.57, "hydrogen_bonds_accepted": 0, "angle_from_the_leaving_atom": 81}], "other_changing_bonds": [{"atoms": "Si5–H21", "length_ang": 2.226, "bond_order": 0.21}, {"atoms": "O8–H19", "length_ang": 1.162, "bond_order": 0.46}, {"atoms": "O9–H19", "length_ang": 1.26, "bond_order": 0.37}, {"atoms": "O9–H21", "length_ang": 1.034, "bond_order": 0.66}]}, {"point": "the products' complex", "molecules": "Si₂H₅OF₃ + SiH₄ + 2 H₂O", "free_energy_at_25_C_kJ_per_mol": {"ωB97M-V": -99.7, "PBE0-D3(BJ)": -72.1, "r²SCAN-D4": -90.3, "LC-ωPBE-D3(BJ)": -84.2, "CCSD(T)": -91.6, "ωB97M-V in C-PCM": -93.9}, "energy_without_thermal_terms_by_ωB97M-V_kJ_per_mol": -150.2, "centre": "Si2", "centre's_charge": 1.63, "centre's_neighbours": [{"atoms": "Si2–Si5", "group": "SiH₄, which leaves", "length_ang": 4.163, "bond_order": 0, "charge": 0.57}, {"atoms": "Si2–F1", "group": "F", "length_ang": 1.673, "bond_order": 0.54, "charge": -0.63, "hydrogen_bonds_accepted": 0}, {"atoms": "Si2–F3", "group": "F", "length_ang": 1.627, "bond_order": 0.61, "charge": -0.59, "hydrogen_bonds_accepted": 0}, {"atoms": "Si2–Si4", "group": "SiH₃", "length_ang": 2.341, "bond_order": 0.91, "charge": 0.31}, {"atoms": "Si2–F6", "group": "F", "length_ang": 1.638, "bond_order": 0.59, "charge": -0.57, "hydrogen_bonds_accepted": 1}, {"atoms": "Si2–O9", "group": "OH₂", "length_ang": 1.977, "bond_order": 0.36, "charge": -0.71, "hydrogen_bonds_accepted": 0}]}], "barrier": {"at_25_C_kJ_per_mol": {"ωB97M-V": 69.7, "PBE0-D3(BJ)": 78.1, "r²SCAN-D4": 65.5, "LC-ωPBE-D3(BJ)": 87.9, "CCSD(T)": 84.6, "ωB97M-V in C-PCM": 81.4}, "range_over_the_methods_kJ_per_mol": 22.4, "that_range_as_percent_of_ωB97M-V's_barrier": 32, "by_ωB97M-V_it_runs": "from the separate reactants to saddle 2", "its_parts_by_ωB97M-V_kJ_per_mol": {"energy_in_a_vacuum": 123.4, "the_continuum": -97.2, "zero_point_energy": -5.8, "thermal_enthalpy": 1.3, "minus_T_times_entropy": 48.0}, "the_same_rise_by_the_structures'_B3LYP-D4_kJ_per_mol": 95.9}, "rates": [{"celsius": 25, "barrier_by_ωB97M-V_kJ_per_mol": 69.7, "log10_of_the_rate_per_second_with_1_mol_per_L_of_etchant": {"ωB97M-V": 0.6, "PBE0-D3(BJ)": -0.9, "r²SCAN-D4": 1.3, "LC-ωPBE-D3(BJ)": -2.6, "CCSD(T)": -2.0, "ωB97M-V in C-PCM": -1.5}, "log10_of_the_dilute_rate_constant_from_the_separate_reactants_by_ωB97M-V_L_per_mol_s": 0.6}, {"celsius": 80, "barrier_by_ωB97M-V_kJ_per_mol": 79.2, "log10_of_the_rate_per_second_with_1_mol_per_L_of_etchant": {"ωB97M-V": 1.2, "PBE0-D3(BJ)": -0.1, "r²SCAN-D4": 1.8, "LC-ωPBE-D3(BJ)": -1.5, "CCSD(T)": -1.0, "ωB97M-V in C-PCM": -0.6}}], "net_reaction": {"about": "That bond's reaction with the neutral reagent, between separate molecules in the continuum with no explicit water, each at 1 mol/L but for water, which is pure. Against eight measured equilibria, ωB97M-V's net reactions are 28 kJ/mol (109%) too favourable for the four in which HF replaces a borate's OH, and 6 (47%) off on average for the rest. Against the NBS tables (Wagman et al., J. Phys. Chem. Ref. Data 11, Suppl. 2, 1982), ωB97M-V in SMD hydrates a lone HF 14 kJ/mol (43%) too weakly, and a water 4 kJ/mol (16%) too strongly, which by itself makes the side with HF too high.", "smiles": "F + F[Si](F)([SiH3])[SiH3] >> F[Si](F)(F)[SiH3] + [SiH4]", "free_energy_at_25_C_kJ_per_mol": {"ωB97M-V": -158.3, "PBE0-D3(BJ)": -135.7, "r²SCAN-D4": -154.2, "LC-ωPBE-D3(BJ)": -142.3, "CCSD(T)": -155.2, "ωB97M-V in C-PCM": -159.9}, "energy_without_thermal_terms_by_ωB97M-V_kJ_per_mol": -152.3}, "other_saddles_or_held_points": {"about": "These are the structures' own B3LYP-D4 energies, with no thermal terms, above the reactants' complex. None is on the paths above.", "list": [{"between": ["intermediate 1", "an intermediate with the bond broken and a new group on the centre"], "is_a_saddle": false, "energy_kJ_per_mol": 81.1, "changing_bonds_ang": ["Si–Si 3.82"]}]}, "starts_in_the_search": 8525, "series": ["Si–SiH₃, with F or SiH₃ on the centre, in which what changes is the number of SiH₃ groups on the centre", "Si(SiH₃)–SiH₃, with H or F on the centre, in which what changes is the number of F groups on the centre", "Si(SiH₃)–SiH₃, with OH or F on the centre, in which what changes is the number of F groups on the centre", "MF₂ with two M′H₃ groups, one of which leaves, in which what changes is the elements M and M′", "Si(SiH₃)F₂–SiH₃ with each etchant"], "structures_ang": {"the separate cluster": ["F 0.910 0.989 1.767", "Si 0.670 0.075 0.439", "F 2.112 -0.649 0.212", "Si 0.292 1.518 -1.384", "Si -0.909 -1.588 0.980", "H 1.452 2.432 -1.536", "H -0.944 2.298 -1.127", "H 0.124 0.700 -2.611", "H -2.196 -0.929 1.316", "H -0.420 -2.374 2.141", "H -1.090 -2.474 -0.197"], "the reactants' complex": ["F 0.764 0.499 3.227", "Si 0.157 -0.335 1.951", "F -0.370 -1.689 2.713", "Si 1.992 -0.960 0.620", "Si -1.750 0.841 1.234", "F 1.070 2.019 0.653", "O -0.956 -1.883 -0.376", "O -0.487 -0.202 -2.540", "O 0.679 2.067 -1.732", "H 3.227 -0.338 1.165", "H 2.147 -2.439 0.674", "H 1.821 -0.552 -0.791", "H -1.696 1.164 -0.208", "H -2.956 0.009 1.493", "H -1.868 2.098 2.017", "H -1.344 -0.019 -2.956", "H -0.691 -0.805 -1.787", "H -1.893 -2.104 -0.246", "H 1.517 2.121 -2.219", "H 0.245 1.216 -2.032", "H 0.920 2.039 -0.356", "H -0.527 -2.745 -0.503"], "saddle 1": ["F 1.836 2.846 -1.030", "Si 0.612 1.763 -0.803", "F 1.243 0.494 -1.633", "Si 0.590 1.329 1.505", "Si -1.233 2.662 -1.942", "F -1.264 0.148 -0.471", "O 1.794 -2.183 -0.817", "O -0.767 -2.116 -0.097", "O -0.931 -2.494 2.538", "H -0.709 1.761 2.076", "H 1.677 2.086 2.184", "H 0.792 -0.118 1.760", "H -2.340 2.905 -0.983", "H -1.683 1.730 -3.005", "H -0.869 3.960 -2.572", "H -1.025 -0.972 -0.284", "H 2.013 -2.777 -1.552", "H 1.835 -1.287 -1.195", "H 0.192 -2.235 -0.361", "H -0.815 -2.289 0.887", "H -0.336 -1.853 2.961", "H -0.612 -3.361 2.834"], "intermediate 1": ["F 1.637 2.623 -0.961", "Si 0.336 1.518 -0.770", "F 1.178 0.356 -1.624", "Si 0.512 1.383 1.572", "Si -1.220 2.792 -1.989", "F -1.030 0.267 -0.627", "O 1.732 -2.266 -0.853", "O -0.692 -2.180 -0.048", "O -0.822 -2.450 2.502", "H -0.797 1.698 2.209", "H 1.530 2.302 2.152", "H 0.872 -0.005 1.981", "H -2.407 3.094 -1.140", "H -1.709 2.024 -3.169", "H -0.682 4.089 -2.484", "H -0.893 -1.212 -0.259", "H 1.902 -2.865 -1.598", "H 1.751 -1.365 -1.233", "H 0.281 -2.319 -0.354", "H -0.730 -2.297 0.971", "H -0.184 -1.850 2.923", "H -0.566 -3.339 2.800"], "saddle 2": ["F -1.634 -1.872 -2.131", "Si -0.869 -0.550 -1.608", "F -1.072 0.452 -2.851", "Si 1.357 -1.009 -1.107", "Si 0.624 2.681 -1.093", "F -1.842 0.006 -0.460", "O -0.772 -2.490 0.716", "O -0.895 -0.579 2.479", "O 0.430 1.347 1.849", "H 2.229 -0.228 -2.012", "H 1.565 -2.458 -1.371", "H 1.639 -0.716 0.311", "H 1.327 2.427 -2.414", "H 1.415 3.913 -0.667", "H -0.609 3.394 -1.628", "H 0.081 2.123 2.321", "H -1.626 -2.937 0.600", "H -0.143 -3.200 0.926", "H -0.262 0.336 2.143", "H -0.828 -1.345 1.818", "H 0.440 1.609 0.849", "H -0.554 -0.904 3.330"], "the products' complex": ["F 1.927 -2.212 0.887", "Si 1.382 -0.929 -0.038", "F 2.821 -0.170 0.007", "Si 0.653 -2.277 -1.808", "Si -2.757 -0.826 0.403", "F 0.381 -0.389 1.141", "O 1.320 2.942 0.001", "O -0.079 2.235 2.230", "O 0.849 0.659 -1.088", "H -0.450 -1.635 -2.566", "H 1.808 -2.482 -2.722", "H 0.204 -3.596 -1.297", "H -2.688 -0.339 1.801", "H -1.990 -2.089 0.270", "H -4.173 -1.074 0.033", "H -2.186 0.193 -0.512", "H 1.079 1.575 -0.684", "H 2.253 3.069 0.232", "H -0.084 0.712 -1.359", "H 0.847 2.811 0.863", "H -0.113 1.292 1.991", "H -1.004 2.529 2.214"]}, "run_times": ["search by a learned potential (OrbMol-v2) plus a model of solvation, 4 runs (11 to 22 atoms): 17 to 1,130 s each on 16 vCPUs (AMD EPYC).", "convergence of saddles, with the descents to their ends, by B3LYP-D4 in C-PCM water, in PySCF, 4 runs (22 atoms): 478 to 1,810 s each on 8 vCPUs (AMD EPYC).", "relaxation of the lowest candidates by B3LYP-D4 in C-PCM water, in PySCF, 4 runs (22 atoms): 261 to 360 s each on 8 vCPUs (AMD EPYC, Intel Xeon).", "vibrations by B3LYP-D4 in C-PCM water, in PySCF, 6 runs (22 atoms): 316 to 540 s each on 16 vCPUs (AMD EPYC).", "def2-TZVPD single points in PySCF, in four functionals in SMD water, and in ωB97M-V also in C-PCM and a vacuum, 13 runs (2 to 22 atoms): 11 to 526 s each on 4 vCPUs (AMD EPYC, Intel Xeon).", "relaxation of the lowest candidates by B3LYP-D4 in C-PCM water, in PySCF, 9 runs (2 to 11 atoms): 12 to 117 s each on 4 vCPUs (AMD EPYC, Intel Xeon).", "vibrations by B3LYP-D4 in C-PCM water, in PySCF, 6 runs (2 to 11 atoms): 7 to 132 s each on 4 vCPUs (AMD EPYC, Intel Xeon).", "search by a learned potential (OrbMol-v2) plus a model of solvation, 3 runs (2 to 8 atoms): 11 to 22 s each on 4 vCPUs (AMD EPYC)."]}